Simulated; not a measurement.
{"formula": "Sc3TiIn4", "space_group": "P4/mmm", "property": "optical response and colour of a metal", "method": {"name": "r²SCAN", "program": "dft", "known_error": "In our tests on 21 metals, its reflectance near 633 nm missed the measured one by 4 percentage points in the median, but by 19 to 28 in copper, TiN and AuAl₂, and in an earlier test by 38 in VN."}, "notes": ["The spectrum is that of independent particles, without local fields or spin–orbit coupling. The free electrons' damping isn't calculated, but taken as 0.1 eV. The transitions between bands are smeared by 0.1 eV, and their lifetimes, which would smooth peaks and dips, are left out.", "A reflectance is a flat surface's at normal incidence, and the colour is that of its mirror reflection in daylight. They and ε are means over polarisations. The film is free-standing and has that mean ε, and the sunlight is AM1.5G. The sphere is far smaller than the wavelength, and a value for a range is a mean over photon energy.", "These are the figures of the magnetic order that is given, and can change much with that order. The plasma energy and colour can be far off if the moments are false.", "The lowest plasmon is taken as the first energy at which ε₁ rises through zero with an ε₂ under 2, or under 5 if that zero is sharp. The strongest peak of energy loss can lie far higher. Over 8 eV ε₁ often grazes zero, so the plasmon can be many eV wide, and another zero could have counted. Its energy hasn't been tested against measurement.", "The remaining notes are on the crystal's structure and ground state.", "r²SCAN can give a metal moments that are too large, or that the real one lacks, and can choose the wrong order."], "structure": {"cell": {"a": 3.132, "c": 17.513}, "sites": [["Sc", "1a", 0, 0, 0], ["Sc", "2g", 0, 0, 0.2542], ["Ti", "1b", 0, 0, 0.5], ["In", "2h", 0.5, 0.5, 0.1271], ["In", "2h", 0.5, 0.5, 0.3816]], "relaxed_in": "r²SCAN", "starting_structure": "a calculated one from the Alexandria database"}, "values": {"unscreened_plasma_energy_of_free_electrons_eV": 3.72, "least_unscreened_plasma_energy_over_polarisations_eV": 2.36, "polarisation_of_plasmon_and_onset": "across c", "lowest_plasmon_eV": 12.91, "interband_onset_eV": null, "reflectance_percent": {"450 nm": 47, "550 nm": 47, "633 nm": 47, "650 nm": 48}, "permittivity_at_633_nm": {"ε1": 3.7, "ε2": 17}, "interband_ε2": {"0.5 eV": 41, "0.75 eV": 31, "1 eV": 23, "1.25 eV": 17, "1.5 eV": 16, "2 eV": 16, "3 eV": 14, "5 eV": 13}, "colour_CIELAB": {"L*": 74, "a*": 0, "b*": -1, "C*": 1}, "sunlight_absorbed_by_an_opaque_piece_percent": 48, "daylight_through_a_10_nm_film_percent": 27, "width_of_hyperbolic_range_eV": 0.0, "absorption_of_a_small_sphere_in_water_um2_per_um3": {"400 to 700 nm": 15, "700 to 1350 nm": 6.8}, "mean_interband_ε2_from_800_to_2500_nm": 25}, "ground_state": {"method": "r²SCAN", "program": "dft", "energy_above_hull_meV_per_atom": 10, "magnetic_order": "ferrimagnetic"}, "notes_on_the_results": {"notes": ["The free electrons' plasma energy is 3.72 eV (4.2 across c and 2.4 along c). The plasmon is given for light polarised across c, where the crystal conducts best. That polarisation's ε₁ first rises through zero at 1.28 eV, but with an ε₂ of 18 that is too damped to count as a plasmon. The lowest zero that is sharp, or has little loss, is the plasmon at 12.91 eV.", "Up to 8 eV, the mean ε₂ of the transitions between bands has a local peak of 13 at 4.7 eV. For light polarised across c, the ε₂ of the transitions between bands is already over 1 at 0.3 eV, the lowest energy that is looked at, so no onset is given. A clear window, in which it stays under 1 just above the plasmon, is looked for only where the plasmon lies under 5 eV.", "The absorption of a small sphere of it in water has no strong, clear peak between 0.5 and 5 eV, but rises to 38 μm² per μm³ by 5 eV. The sphere's plasmon needs ε₁ near −3.5 and a small ε₂.", "From 4.36 eV to 5.38 eV, ε₁ is negative for one polarisation and positive for another, and that is the widest of several such stretches. But to count as hyperbolic it has to be larger in size than ε₂ in both, and no such range is 0.05 eV wide. Within that stretch it comes nearest at 4.85 eV, where ε is −4.8 + 14i across c and 3.5 + 10i along c."]}, "run_times": {"this_property": ["r²SCAN single point with independent-particle optics (8 atoms, 484 k-points, 242-point k-mesh for the optics, 121 bands, k·p interpolation between the k-points, spin-polarised): 3.4 min on 4 vCPUs (AMD EPYC)."]}}